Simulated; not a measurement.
{"formula": "BaSrNi2As4", "space_group": "Amm2", "property": "plasma frequency and Fermi velocity", "method": {"name": "r²SCAN", "program": "The DFT code and BoltzTraP2 26.3.1", "known_error": "In our tests on 28 metals, its plasma frequencies missed the measured ones by 13% in the median and were mostly too high, most of all in the magnets Fe and FeSn, at 1.7 and 2.6 times the measured."}, "notes": ["BoltzTraP2 interpolated the bands from 1452 irreducible k-points. The sums over the Fermi surface are at 300 K, without spin–orbit coupling. The plasma frequency is Drude's, unscreened. All electrons are taken to have one mean free path λ, which isn't calculated. Correlations that make electrons heavier are left out."], "structure": {"cell": {"a": 4.437, "b": 4.532, "c": 16.574}, "sites": [["Ba", "2a", 0, 0, 0], ["Sr", "2b", 0.5, 0, 0.2107], ["Ni", "2a", 0, 0, 0.7927], ["Ni", "2b", 0.5, 0, 0.4129], ["As", "2a", 0, 0, 0.3527], ["As", "2a", 0, 0, 0.6509], ["As", "2b", 0.5, 0, 0.5625], ["As", "2b", 0.5, 0, 0.8517]], "relaxed_in": "r²SCAN", "starting_structure": "a calculated one from the Open Quantum Materials Database"}, "values": {"plasma_frequency_eV": 3.34, "rms_fermi_velocity_1e5_m_per_s": 5.01, "resistivity_times_mean_free_path_1e-16_ohm_m2": 23.9, "lowest_plasma_frequency_eV": 2.03, "highest_plasma_frequency_eV": 4.09, "resistivity_times_mean_free_path_along_best_axis_1e-16_ohm_m2": 17.0, "resistivity_times_mean_free_path_along_worst_axis_1e-16_ohm_m2": 59.4}, "ground_state": {"method": "r²SCAN", "program": "dft", "energy_above_hull_meV_per_atom": 21, "magnetic_order": "none"}, "notes_on_the_results": {"notes": ["The plasma frequency is 4.09 eV along a, 3.55 along b and 2.03 along c, with a root mean square of 3.34. On their own k-mesh, these sums have 0.35 states per eV and atom at the Fermi level.", "The resistivity times λ is 17.0 × 10⁻¹⁶ Ω m² along a, 20.2 along b and 59.4 along c, with a harmonic mean of 23.9."]}, "run_times": {"this_property": ["r²SCAN single point with band energies (8 atoms, 280 k-points, bands at 88 k-points): 46 s on 4 vCPUs (AMD EPYC).", "r²SCAN single point with band energies, 6 runs (8 atoms, 280 k-points): from 22 s (bands at 216 k-points) to 64 s (bands at 1,452 k-points) on 16 vCPUs, summing to 3.3 min.", "BoltzTraP2, band interpolation and Boltzmann transport, 4 runs (8 atoms): from 5 s (4 bands, 88 irreducible k-points) to 20 s (5 bands, 1,452 irreducible k-points) on 4 vCPUs (AMD EPYC), summing to 39 s.", "Together these used 59 vCPU-minutes."]}}